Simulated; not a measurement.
{"formula": "Rb2Ce2ScS6", "space_group": "C2/m", "property": "magnetic ground state among collinear orders", "method": {"name": "r²SCAN+rVV10", "program": "dft", "known_error": "On compounds of Ce, Yb and the actinides in our tests, it told rightly whether a magnet has a net moment or is an antiferromagnet in 29 of 41, and gave moments to 30 of 43 that have no magnetic order. Its competing phases and elements may have used any of our builds. Put on one zero, their energies agreed within 0.13 meV per atom in nine of ten, but about one magnetic run in fifty ended in another state."}, "notes": ["The moments are spins alone, and a site's is that within a sphere whose radius is about 0.4 of its atom's shortest bond.", "The polarisation is averaged over about 0.1 eV.", "r²SCAN leaves the 4f electron of trivalent Ce at the Fermi level, which can make an insulator a metal. A partly filled 4f shell has several states in r²SCAN, and a calculation can end in one that is up to 0.1 eV per atom above the lowest.", "r²SCAN+rVV10 can give a metal moments that are too large, or that the real one lacks, and can choose the wrong order.", "The moment on Ce is the spin alone, without the orbital moment, which opposes the spin and is usually larger."], "caution": "Some of these results are doubtful; see the notes after them.", "structure": {"cell": {"a": 6.977, "b": 11.98, "c": 8.061, "beta": 106.85}, "sites": [["Rb", "4g", 0, 0.1688, 0], ["Ce", "4h", 0, 0.3338, 0.5], ["Sc", "2c", 0, 0, 0.5], ["S", "4i", 0.2506, 0, 0.3139], ["S", "8j", 0.2216, 0.1592, 0.6871]], "relaxed_in": "r²SCAN+rVV10", "starting_structure": "a calculated one from the Alexandria database"}, "values": {"magnetic_order": "ferromagnetic", "kind_of_order_is_decided_in_this_method": false, "net_moment_μB_per_formula_unit": 1.0, "magnetisation_T": 0.036, "site_moments_μB": {"Ce": 0.55}, "spin_polarisation_at_fermi_level_percent": 100, "whole_band_gap_of_the_insulating_spin_eV": 2.33, "list_of_orders": [{"order": "parallel spins", "energy_meV_per_magnetic_atom": 0}, {"order": "spins opposed in none of the Ce–Ce pairs at 3.98 Å, none at 4.03 Å and all at 8.05 Å", "energy_meV_per_magnetic_atom": 0.0}, {"order": "spins opposed in none of the Ce–Ce pairs at 3.98 Å, half at 4.03 Å and half at 8.05 Å", "energy_meV_per_magnetic_atom": 1.3}, {"order": "spins opposed in all of the Ce–Ce pairs at 3.98 Å, none at 4.03 Å and none at 8.05 Å", "energy_meV_per_magnetic_atom": 1.8}]}, "ground_state": {"method": "r²SCAN+rVV10", "program": "dft", "energy_above_hull_meV_per_atom": 32}, "notes_on_the_results": {"notes": ["By their coarse meshes of k-points, the list's energies can be several meV off.", "The magnetic order is undecided, since the lowest states are too close to rank with confidence. One of them has opposed spins and no net moment, and the values are for another.", "This is the lowest state found from 11 collinear starts. The list's distances and energies, per Ce, are from rougher runs with fewer k-points, on the structure relaxed from parallel spins. With the full k-points, and relaxed only where that promised a gain, the best other state lies within 0.1 meV per Ce of it. The list leaves out further states, from +1.8 up.", "The ground state's Fermi level lies less than 0.1 eV above a gap of about 1.3 eV, with 1 electron between them for every 11 atoms, and less than 0.1 eV below a gap of about 0.5 eV, with 1 hole between them for every 11 atoms. It is a half-metal, with its gap in the minority spin."]}}